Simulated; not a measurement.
{"formula": "La6SnP2Se3", "space_group": "C2/m", "property": "Mössbauer parameters", "of": {"nucleus": "119Sn"}, "method": {"name": "r²SCAN+rVV10", "program": "dft", "known_error": "In our tests its isomer shifts missed 27 measured ones by 0.12 mm/s on average, and its splittings were typically a quarter off, and too large for tin(II)."}, "notes": ["The parameters are for atoms at rest. Velocities are for the γ ray of 23.87 keV. The splitting has the sign of eQVzz, for the excited level's tabulated quadrupole moment Q of −132 mb (Stone, IAEA, INDC(NDS)-0833, 2021).", "The isomer shift is against CaSnO₃ or SnO₂, from the density at the nucleus by a straight line that is fitted to the measured shifts of 27 sites. How well it ranks similar crystals hasn't been tested.", "Spin–orbit coupling is left out, which can move the gradients at and beside Sn. In our tests it moved some heavy elements' by next to nothing, and Bi's in Bi₂Se₃ by over half."], "structure": {"cell": {"a": 19.001, "b": 4.349, "c": 8.737, "beta": 103.4}, "sites": [["La", "4i", 0.1692, 0, 0.0964], ["La", "4i", 0.1706, 0, 0.5742], ["La", "4i", 0.4956, 0, 0.7418], ["Sn", "2a", 0, 0, 0], ["P", "4i", 0.3311, 0, 0.6634], ["Se", "2c", 0, 0, 0.5], ["Se", "4i", 0.3344, 0, 0.1686]], "relaxed_in": "r²SCAN+rVV10", "starting_structure": "a calculated one from the Alexandria database"}, "values": {"sites": {"Sn": {"isomer_shift_mm_per_s": 2.04, "quadrupole_splitting_mm_per_s": 0.11, "Vzz_1e21_V_per_m2": -1.32, "asymmetry": 0.42, "Vzz_axis": "at 57° to its shortest bond (to La)"}}}, "ground_state": {"method": "r²SCAN+rVV10", "program": "dft", "energy_above_hull_meV_per_atom": 32, "magnetic_order": "none"}, "notes_on_the_results": {"notes": ["At Sn, a coarser mesh of k-points changes the quadrupole splitting by 0.02 mm/s.", "By Löwdin's projections, Sn's valence shell holds 1.36 s and 3.19 p electrons, of which the p orbital along the axis of Vzz holds 1.07 electrons, and the two across it 1.06 each on average. These counts move charge from anions to cations, so they compare only between sites with like neighbours, and to about 0.03 electron. In our tests an imbalance of under 0.2 electron followed the gradient poorly. In a few test crystals an s electron was worth about +3.6 mm/s of shift, and a p electron −0.4."]}, "run_times": {"this_property": ["r²SCAN+rVV10 single point with electric field gradients, 2 runs (12 atoms): 22 s (288 k-points) and 40 s (600 k-points) on 16 vCPUs.", "r²SCAN+rVV10 single point (12 atoms, 288 k-points): 41 s on 16 vCPUs (AMD EPYC).", "Together these used 27 vCPU-minutes."]}}